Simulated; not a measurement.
{"formula": "ZrTa2Ir9", "space_group": "P4/mmm", "property": "optical response and colour of a metal", "method": {"name": "r²SCAN", "program": "dft", "known_error": "In our tests on 21 metals, its reflectance near 633 nm missed the measured one by 4 percentage points in the median, but by 19 to 28 in copper, TiN and AuAl₂, and in an earlier test by 38 in VN."}, "notes": ["The spectrum is that of independent particles, without local fields or spin–orbit coupling. The free electrons' damping isn't calculated, but taken as 0.1 eV. The transitions between bands are smeared by 0.1 eV, and their lifetimes, which would smooth peaks and dips, are left out.", "A reflectance is a flat surface's at normal incidence, and the colour is that of its mirror reflection in daylight. They and ε are means over polarisations. The film is free-standing and has that mean ε, and the sunlight is AM1.5G. The sphere is far smaller than the wavelength, and a value for a range is a mean over photon energy. The dip is the lowest clear local minimum from 390 to 750 nm, and its place is only rough.", "The lowest plasmon is taken as the first energy at which ε₁ rises through zero with an ε₂ under 2, or under 5 if that zero is sharp. The strongest peak of energy loss can lie far higher. Over 8 eV ε₁ often grazes zero, so the plasmon can be many eV wide, and another zero could have counted. Its energy hasn't been tested against measurement."], "values": {"unscreened_plasma_energy_of_free_electrons_eV": 5.12, "least_unscreened_plasma_energy_over_polarisations_eV": 4.78, "polarisation_of_plasmon_and_onset": "none, as they are those of the mean ε", "lowest_plasmon_eV": 14.17, "interband_onset_eV": null, "reflectance_percent": {"450 nm": 58, "550 nm": 54, "633 nm": 50, "650 nm": 49}, "permittivity_at_633_nm": {"ε1": 18, "ε2": 21}, "dip_in_reflectance": {"wavelength_nm": 700, "reflectance_percent": 47}, "interband_ε2": {"0.5 eV": 25, "0.75 eV": 22, "1 eV": 25, "1.25 eV": 41, "1.5 eV": 25, "2 eV": 21, "3 eV": 33, "5 eV": 14}, "colour_CIELAB": {"L*": 78, "a*": -3, "b*": -4, "C*": 5}, "sunlight_absorbed_by_an_opaque_piece_percent": 43, "daylight_through_a_10_nm_film_percent": 15, "width_of_hyperbolic_range_eV": 0.0, "absorption_of_a_small_sphere_in_water_um2_per_um3": {"400 to 700 nm": 6.3, "700 to 1350 nm": 4.4}, "mean_interband_ε2_from_800_to_2500_nm": 28}, "structure": {"cell": {"a": 3.916, "c": 11.759}, "sites": [["Zr", "1a", 0, 0, 0], ["Ta", "2g", 0, 0, 0.3329], ["Ir", "1c", 0.5, 0.5, 0], ["Ir", "2e", 0, 0.5, 0.5], ["Ir", "2h", 0.5, 0.5, 0.3356], ["Ir", "4i", 0, 0.5, 0.1725]], "relaxed_in": "r²SCAN", "starting_structure": "a guess, made by putting other elements into another crystal's structure, and relaxing or resizing it with learned potentials"}, "ground_state": {"method": "r²SCAN", "program": "dft", "energy_above_hull_meV_per_atom": 0, "magnetic_order": "none"}, "notes_on_the_results": {"notes": ["The free electrons' plasma energy is 5.12 eV (5.3 across c and 4.8 along c). The mean ε₁ first rises through zero at 0.86 eV, but with an ε₂ of 27 that is too damped to count as a plasmon. The lowest zero that is sharp, or has little loss, is the plasmon at 14.17 eV.", "Up to 8 eV, the mean ε₂ of the transitions between bands has local peaks of 42 at 1.2 eV and 35 at 2.8 eV. It is already over 1 at 0.3 eV, the lowest energy that is looked at, so no onset is given. A clear window, in which it stays under 1 just above the plasmon, is looked for only where the plasmon lies under 5 eV.", "Between 0.5 and 5 eV, a small sphere of it in water absorbs with its most prominent peak at 1.60 eV, where its cross-section for each volume is 7.0 μm² per μm³ and ε is 5.1 + 21i for the polarisation that absorbs most. By 5 eV that cross-section has risen further, to 33. The sphere's plasmon needs ε₁ near −3.5 and a small ε₂.", "From 3.42 eV to 3.59 eV, ε₁ is negative for one polarisation and positive for another. But to count as hyperbolic it has to be larger in size than ε₂ in both, and no such range is 0.05 eV wide. Within that stretch it comes nearest at 3.50 eV, where ε is 2.7 + 33i across c and −2.9 + 34i along c."]}, "run_times": {"this_property": ["r²SCAN single point with independent-particle optics (12 atoms, 324 k-points, 162-point k-mesh for the optics, 213 bands, k·p interpolation between the k-points): 2.8 min on 4 vCPUs (AMD EPYC)."]}}